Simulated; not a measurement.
{"formula": "CaBiO(PO4)", "space_group": "P-1", "property": "spin–orbit splittings at the band edges", "method": {"name": "r²SCAN with spin–orbit coupling", "program": "dft", "known_error": "In our tests on 11 semiconductors with no atom heavier than tellurium, r²SCAN's split-off energies were typically 5% under the measured ones (in Carrier and Wei, arXiv:cond-mat/0403409), while its gaps are usually too narrow, and its spin splittings have had only one test against measurement (Sakano et al., arXiv:1205.3005)."}, "notes": ["The bands, and so the gap, were made self-consistent with spin–orbit coupling, with no atom moved.", "The crystal has an inversion, which with time reversal keeps every level twofold, so no band's spins are split.", "Coordinates of k are in the reciprocal axes of the conventional cell.", "The remaining notes are on the crystal's structure and ground state.", "With spin–orbit coupling a gap in r²SCAN is usually too narrow, so it needn't be nearer the real one than the gap without."], "values": {"r²SCAN_gap_without_the_coupling_eV": 4.12, "r²SCAN_gap_with_the_coupling_eV": 3.78, "valence_top_at": "zone-boundary point k = (0.5, 0, −0.5)", "conduction_bottom_at": "near k = (0.42, 0.25, −0.38)", "valence_spin_splitting_meV": 0, "valence_spin_splitting_coefficient_α_eV_Å": 0, "conduction_spin_splitting_meV": 0, "conduction_spin_splitting_coefficient_α_eV_Å": 0}, "structure": {"cell": {"a": 5.569, "b": 6.676, "c": 6.923, "alpha": 106.25, "beta": 108.14, "gamma": 101.09}, "sites": [["Ca", "2i", 0.1677, 0.1047, 0.3208], ["Bi", "2i", 0.3918, 0.7286, 0.9488], ["P", "2i", 0.2009, 0.6671, 0.3808], ["O", "2i", 0.0202, 0.2307, 0.6075], ["O", "2i", 0.0869, 0.4234, 0.2302], ["O", "2i", 0.2484, 0.9991, 0.9628], ["O", "2i", 0.3775, 0.8036, 0.2984], ["O", "2i", 0.39, 0.6886, 0.6078]], "relaxed_in": "r²SCAN", "starting_structure": "a guess, made by putting other elements into another crystal's structure, and relaxing or resizing it with learned potentials"}, "ground_state": {"method": "r²SCAN", "program": "dft", "energy_above_hull_meV_per_atom": 0, "magnetic_order": "none"}, "notes_on_the_results": {"notes": ["Without the coupling, neither edge is a threefold level that lies clear of the other bands, so no split-off energy is given.", "The remaining notes are on the crystal's structure and ground state.", "Without spin–orbit coupling, a wide gap in r²SCAN of an oxide of Bi is typically within about 10% of the measured edge of absorption."]}, "run_times": {"this_property": ["r²SCAN+SOC single point with band energies (16 atoms, 48 k-points, with a search for the band edges over many further k-points): 18 s on 16 vCPUs (AMD EPYC)."]}}